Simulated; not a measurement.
{"formula": "CaCuO2", "space_group": "Cmcm", "property": "refractive index and optical absorption", "method": {"name": "r²SCAN by independent particles, moved to HSE06's gap, without excitons, local fields, phonons or spin–orbit coupling", "program": "dft", "known_error": "We have no test on magnets, and in our tests on 54 other crystals with direct gaps over 1.2 eV, it missed the refractive index measured below the gap by 3% on average."}, "notes": ["The onsets share the error of HSE06's gap. In our tests on nine magnetic oxides of copper, HSE06's gap was always wider than the measured one, by 1.4 eV on average.", "The remaining notes are on the crystal's structure and ground state.", "r²SCAN can choose the wrong magnetic order, or give one to a crystal that really has none."], "caution": "Some of these results are doubtful; see the notes after them.", "structure": {"cell": {"a": 3.304, "b": 15.786, "c": 3.823}, "sites": [["Ca", "4c", 0, 0.1718, 0.25], ["Cu", "4c", 0, 0.4374, 0.25], ["O", "4c", 0, 0.3168, 0.25], ["O", "4c", 0, 0.5591, 0.25]], "relaxed_in": "r²SCAN", "starting_structure": "a calculated one from the Alexandria database"}, "values": {"refractive_index_at_long_wavelengths": 2.14, "electronic_permittivity": 4.68, "refractive_index_at_589_nm": 2.25, "refractive_index_at_589_nm_by_polarisation": {"along a": 1.84, "along b": 2.06, "along c": 2.85}, "birefringence_at_long_wavelengths": 0.772, "birefringence_at_589_nm": 1.005, "abbe_number": 12, "onset_of_direct_absorption_at_1_per_μm_eV": 3.69, "onset_above_band_gap_eV": 0.17, "onset_of_direct_absorption_at_10_per_μm_eV": 3.8, "direct_absorption_at_589_nm_per_μm": 0, "efficiency_of_an_ideal_solar_cell_0.5_μm_thick_by_direct_absorption_percent": 0.6}, "ground_state": {"method": "r²SCAN", "program": "dft", "energy_above_hull_meV_per_atom": 19, "magnetic_order": "antiferromagnetic"}, "notes_on_the_results": {"notes": ["Every transition is moved up by 2.40 eV, which makes the least direct gap 3.65 eV, as in HSE06. The band gap in HSE06 is 3.52 eV, and without phonons nothing is absorbed between the two.", "The transition across r²SCAN's least direct gap is forbidden or nearly so: its Kane energy 2|p|²/m is under 0.01 eV. The first transition at that point whose mean Kane energy is 1 eV or more lies 0.19 eV higher.", "Some polarisation reaches 1 per μm at 3.66 eV, and at 4.70 eV all of them do, a spread of 1.04 eV. By axis, it is first reached at 4.69 eV along a, 3.73 eV along b and 3.66 eV along c.", "Up to 11 eV, the mean ε₂, smoothed, has peaks of 16 at 4.0 eV, 2.3 at 5.8 eV, 3.6 at 6.5 eV and 3.8 at 7.9 eV.", "The mean indices, the absorption, its onsets and the efficiency are from n and k averaged over the three principal polarisations, whose permittivities are the eigenvalues of the complex tensor. The electronic permittivity is the mean of those eigenvalues in the static limit, and so needn't be the mean index squared.", "The shift exceeds the gap that it corrects, so the strength of the absorption near the edge is uncertain. Where that absorption is strong, the index is uncertain too, even at long wavelengths. In a magnet one shift for all transitions is crude, and those within an ion's own shell, which colour many such crystals, are missing.", "The order of its spins splits polarisations that the given structure makes alike, so the spread of the onsets is unsure, and the birefringence may owe something to that order.", "The remaining notes are on the crystal's structure and ground state.", "Another structure of this formula, one from the Materials Project in space group P4/mmm, lies 11 meV per atom below the crystal.", "Without a U, the gap in r²SCAN of a compound with moments on an open d shell can be several times too narrow."]}, "run_times": {"this_property": ["HSE06 single point with band energies (16 atoms, 40 k-points, bands at 8 k-points, spin-polarised): 48 s on 16 vCPUs (AMD EPYC).", "r²SCAN single point with independent-particle optics, 2 runs (16 atoms, 216 k-points, spin-polarised): 35 s (1 k-point for the optics, 41 empty bands) and 14 min (65 empty bands) on 16 vCPUs (AMD EPYC).", "Together these used 4.1 vCPU-hours."]}}